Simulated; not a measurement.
{"formula": "KNiF3", "space_group": "Pm-3m", "property": "surface energy and band edges", "of": {"face": "(2 1 0)", "termination": "half a plane of KF, with NiF2 at 0.90 Å beneath it as cut"}, "method": {"name": "r²SCAN+U (U = 2.4 eV on Ni) on a slab, with HSE06 for the band edges that are marked so", "program": "dft", "known_error": "Magnets with a gap are untested, and on ten faces of other crystals ionisation energies were on average 0.8 eV too low in r²SCAN and 0.4 eV off in HSE06, and up to 1.7 and 1.1 too low. No slab in those tests had a U."}, "notes": ["The slab was started in the crystal's magnetic order, and no other was tried at the face.", "The band edges are the crystal's own, and leave out the face's states in the gap.", "The moments are sizes, for each element's outermost atoms, however deep those lie. Each is within a sphere whose radius is about 0.4 of its atom's shortest bond, so a change in that bond at the face changes the value by that alone.", "The cut leaves half of one plane on each side, and a face that ends in a whole plane can have very different values.", "The cut breaks 27.7 K–F (2.84 Å) and 8.3 Ni–F (2.01 Å) bonds per nm², for the two new faces together.", "With a U, the d or f electrons at a face may have several states, and no other was sought.", "The slab is bare and stoichiometric. A learned potential (PET-OMat) chose its cut and starting positions, from which r²SCAN+U relaxed it, with its middle held. A reconstruction may have been missed.", "The remaining notes are on the crystal's structure and ground state.", "In our tests on five chlorides and bromides, the gap in r²SCAN with a U was up to 1.5 eV too narrow. We have tested no fluoride, whose gap may be several eV too narrow.", "r²SCAN+U can choose the wrong magnetic order, or give one to a crystal that really has none."], "caution": "Some of these results are doubtful; see the notes after them.", "structure": {"cell": {"a": 4.016}, "sites": [["K", "1a", 0, 0, 0], ["Ni", "1b", 0.5, 0.5, 0.5], ["F", "3c", 0, 0.5, 0.5]], "relaxed_in": "r²SCAN+U (U = 2.4 eV on Ni)", "starting_structure": "a measured one from the Crystallography Open Database", "slab": {"atoms": 90, "thickness_A": 16.2, "surface_cell": {"a": 8.03, "b": 9.84, "gamma": 114.1}}}, "values": {"surface_energy_J_per_m2": 0.86, "ionisation_energy_eV": 6.6, "electron_affinity_eV": 1.49, "ionisation_energy_hse06_eV": 7.14, "electron_affinity_hse06_eV": 0.94, "gap_at_face_eV": 3.24, "filled_surface_states_above_valence_top_eV": 0.37, "empty_surface_states_below_conduction_bottom_eV": 1.5, "tensile_surface_stress_averaged_over_directions_N_per_m": 0.2, "outer_atoms_move_out_from_slab_middle_A": {"K": -0.21, "F": -0.05}, "moment_within_spheres_of_topmost_atoms_μB": {"Ni": 1.66}, "their_moment_within_spheres_in_the_crystal_μB": {"Ni": 1.74}}, "ground_state": {"method": "r²SCAN+U", "program": "dft", "energy_above_hull_meV_per_atom": 0, "magnetic_order": "antiferromagnetic"}, "notes_on_the_results": {"notes": ["The crystal itself has a stress across the face that comes to 0.5 N/m, so the surface stress may be off by about as much.", "Another cut of this face gives 0.93 J/m², as the mean of its two sides.", "The remaining notes are on the crystal's structure and ground state.", "Learned potentials relaxed some other structures of this formula and put them higher, and DFT didn't calculate them, so one may still be lower."]}, "run_times": {"this_property": ["The learned potential PET-OMat, first guess at the structure, which DFT may not use (10 atoms): 7 s on 4 vCPUs (AMD EPYC).", "The learned potential PET-OMat, screening and relaxations of candidate slabs, 3 runs (at most 96 atoms): from 55 s (1 face) to 3.2 min (7 faces) on 16 vCPUs (AMD EPYC), summing to 5.9 min.", "r²SCAN+U single point, 12 runs (spin-polarised, cell with vacuum): from 22 s (50 atoms, 16 k-points) to 1.9 min (90 atoms, 9 k-points) on 16 vCPUs (AMD EPYC), summing to 11 min.", "r²SCAN+U single point (30 atoms, 9 k-points, spin-polarised, cell with vacuum): 21 s on 4 vCPUs (AMD EPYC).", "r²SCAN+U single point, 4 runs (spin-polarised): from 6 s (10 atoms, 96 k-points) to 31 s (10 atoms, 126 k-points) on 4 vCPUs, summing to 75 s.", "r²SCAN+U relaxation in a fixed cell (30 atoms, 9 k-points, spin-polarised, cell with vacuum, 4 steps): 4 s on one H100 GPU.", "r²SCAN+U relaxation in a fixed cell, 7 runs (spin-polarised, cell with vacuum): from 24 s (50 atoms, 9 k-points, 5 steps) to 2.0 min (90 atoms, 4 k-points, 5 steps) on 16 vCPUs (AMD EPYC), summing to 7.3 min.", "r²SCAN+U single point with band energies, 4 runs (spin-polarised, cell with vacuum): from 50 s (50 atoms, 16 k-points, bands at 17 k-points) to 3.9 min (90 atoms, 9 k-points, bands at 15 k-points) on 16 vCPUs (AMD EPYC), summing to 9.2 min.", "r²SCAN+U single point with band energies (10 atoms, 4×4×4 k-mesh, bands at 1 k-point, spin-polarised): 6 s on 4 vCPUs (AMD EPYC).", "HSE06 single point (10 atoms, 4×4×4 k-mesh, spin-polarised): 9 s on 16 vCPUs (Intel Xeon).", "HSE06 single point, 4 runs (spin-polarised, cell with vacuum): from 81 s (30 atoms, 9 k-points) to 3.5 min (60 atoms, 4 k-points) on 16 vCPUs (AMD EPYC), summing to 11 min.", "Together these used 12 vCPU-hours and 4 s of an H100.", "These runs were for 4 cuts of its faces together."]}}